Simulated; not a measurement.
{"formula": "HfTe3", "space_group": "P2_1/m", "property": "electron–phonon coupling and superconductivity", "method": {"name": "Harmonic phonons and their coupling to the electrons by linear response in r²SCAN, without spin–orbit coupling, and then the isotropic Eliashberg equations, with an assumed μ* of 0.13, the conventional value (arXiv:cond-mat/9604124), which we take at the phonons' root mean square energy", "program": "dft", "known_error": "In our tests on 39 superconductors it gave 0.3 to 5.5 times the measured transition temperature, and typically 1.3 times, on 20 its λ was typically 1.5 times the value inferred from experiment, and a few metals that hardly superconduct, or don't, got transitions of up to 12 K."}, "notes": ["The mesh of phonons stands for a supercell 11 Å wide. The electrons' smearing of 0.4 eV, with which the phonons were calculated, can hide a weak charge-density wave. For the sums over the Fermi surface, the phonons and their coupling were interpolated onto a much denser mesh.", "Our own script gets the gap at 0 K, which is Δ and not 2Δ, from the isotropic transition by Mitrović's fit, the coherence length from that gap, and the penetration depth from λ and the plasma energy, as means over directions for a crystal without defects."], "caution": "Some of these results are doubtful; see the notes after them.", "structure": {"cell": {"a": 5.891, "b": 3.918, "c": 10.19, "beta": 98.04}, "sites": [["Hf", "2e", 0.2103, 0.25, 0.3334], ["Te", "2e", 0.0718, 0.25, 0.8291], ["Te", "2e", 0.5927, 0.25, 0.8346], ["Te", "2e", 0.7367, 0.25, 0.4487]], "relaxed_in": "r²SCAN+rVV10", "starting_structure": "a calculated one from the Materials Project"}, "values": {"electron_phonon_coupling_lambda": 0.77, "lambda_by_the_element_that_moves": {"Hf": 0.19, "Te": 0.58}, "three_lowest_branches_share_of_lambda_percent": 19, "most_strongly_coupled_share_of_the_zone_that_gives_half_of_lambda_percent": 17, "superconducting_temperature_K": 3.4, "superconducting_temperature_at_other_mu_star_K": {"0.10": 4.5, "0.16": 2.5}, "superconducting_temperature_anisotropic_K": 6.3, "superconducting_temperature_by_mcmillans_formula_K": 3.7, "superconducting_temperature_by_allen_and_dynes_formula_K": 3.9, "superconducting_gap_meV": 0.54, "gap_spread_percent": 150, "london_penetration_depth_nm": 90, "coherence_length_nm": 120, "sommerfeld_coefficient_with_phonon_enhancement_mJ_per_K2_per_mol_of_formula_units": 5.8, "states_of_both_spins_at_fermi_level_per_eV_per_atom": 0.35, "plasma_energy_eV": 2.9, "root_mean_square_fermi_speed_1e6_m_per_s": 0.53, "coupling_weighted_logarithmic_mean_phonon_energy_meV": 9.4, "coupling_weighted_root_mean_square_phonon_energy_meV": 12, "lambda_times_mean_square_phonon_energy_meV2": 110, "phonon_energy_below_which_half_of_lambda_lies_meV": 11, "highest_phonon_energy_meV": 25}, "ground_state": {"method": "r²SCAN+rVV10", "program": "dft", "energy_above_hull_meV_per_atom": 13, "magnetic_order": "none"}, "notes_on_the_results": {"notes": ["The values aren't for the structure given, but for the one to which it relaxes again in r²SCAN without dispersion forces, where its volume is 4.3% larger.", "The density of states is averaged over much less than 0.1 eV, and a mean over that range differs from it.", "The anisotropic transition temperature is from equations that let the gap vary over the Fermi surface, and follow the density of states away from the Fermi level. At a quarter of that temperature, the middle 90% of the states at the Fermi level have gaps of 0.08 to 1.18 meV, a spread of 154% of their mean. Those gaps fall into two groups, with about 40% of the states near 0.28 and the rest near 1.06 meV.", "The isotropic gap and coherence length may be far off in a crystal with two groups of gaps.", "With an eighth of the points on the mesh for the Fermi surface, λ comes out within 1%, and the transition within 0.1 K. The full mesh's density of states is within 3% of the converged one. The phonons' own mesh wasn't refined. At q = (0, 0, 0.5), q = (0, 0.5, 0), q = (0, 0.5, 0.5), q = (0.5, 0, 0), q = (0.5, 0.5, 0) and q = (0.5, 0.5, −0.5) in the reciprocal axes of the cell that is given, where a distortion would double the primitive cell, the phonons are merely interpolated, so an instability there could be missed.", "The Fermi level lies on a narrow peak, where the density of states is 26% above its mean over about 0.2 eV either way. The smeared phonons don't feel that peak, and scattering would wash it out, so λ may be too high.", "A run warned that the anisotropic equations gave gaps of both signs. An assumed μ* can then stand for too little repulsion, so their transition temperature may be too high."]}, "run_times": {"this_property": ["r²SCAN single point (8 atoms, 40 k-points): 9 s on 4 vCPUs (Intel Xeon 6975P-C).", "r²SCAN relaxation, 2 runs (8 atoms): 77 s (168 k-points, 9 steps) and 89 s (396 k-points, 7 steps) on 4 vCPUs (Intel Xeon).", "r²SCAN DFPT electron–phonon coupling with its ground state, Boltzmann resistivity and Eliashberg equations (8 atoms, 162 k-points, 6-point q-mesh, 3,072-point fine k- and q-mesh): 27 min on 60 vCPUs (Intel Xeon).", "Together these used 28 vCPU-hours."]}}